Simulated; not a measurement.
{"formula": "LaMgBi2", "space_group": "P4/nmm", "property": "optical response and colour of a metal", "method": {"name": "r²SCAN+rVV10", "program": "dft", "known_error": "In our tests on 21 metals, its reflectance near 633 nm missed the measured one by 4 percentage points in the median, but by 19 to 28 in copper, TiN and AuAl₂, and in an earlier test by 38 in VN."}, "notes": ["The spectrum is that of independent particles, without local fields or spin–orbit coupling. The free electrons' damping isn't calculated, but taken as 0.1 eV. The transitions between bands are smeared by 0.1 eV, and their lifetimes, which would smooth peaks and dips, are left out.", "A reflectance is a flat surface's at normal incidence, and the colour is that of its mirror reflection in daylight. They and ε are means over polarisations. The film is free-standing and has that mean ε, and the sunlight is AM1.5G. The sphere is far smaller than the wavelength, and a value for a range is a mean over photon energy. The dip is the lowest clear local minimum from 390 to 750 nm, and its place is only rough.", "These are the figures of the magnetic order that is given, and can change much with that order. The plasma energy and colour can be far off if the moments are false. r²SCAN+rVV10 misplaces the f levels of La, so the transitions from or to them are unreliable.", "The lowest plasmon is taken as the first energy at which ε₁ rises through zero with an ε₂ under 2, or under 5 if that zero is sharp. The strongest peak of energy loss can lie far higher. Over 8 eV ε₁ often grazes zero, so the plasmon can be many eV wide, and another zero could have counted. Its energy hasn't been tested against measurement.", "The remaining notes are on the crystal's structure and ground state.", "r²SCAN+rVV10 can give a metal moments that are too large, or that the real one lacks, and can choose the wrong order."], "structure": {"origin_choice": 2, "cell": {"a": 4.591, "c": 11.305}, "sites": [["La", "2c", 0.25, 0.25, 0.2794], ["Mg", "2a", 0.75, 0.25, 0], ["Bi", "2b", 0.75, 0.25, 0.5], ["Bi", "2c", 0.25, 0.25, 0.8258]], "relaxed_in": "r²SCAN+rVV10", "starting_structure": "a calculated one from the Alexandria database"}, "values": {"unscreened_plasma_energy_of_free_electrons_eV": 3.81, "least_unscreened_plasma_energy_over_polarisations_eV": 2.21, "polarisation_of_plasmon_and_onset": "across c", "lowest_plasmon_eV": 12.09, "interband_onset_eV": null, "reflectance_percent": {"450 nm": 48, "550 nm": 44, "633 nm": 38, "650 nm": 38}, "permittivity_at_633_nm": {"ε1": 9.8, "ε2": 12}, "dip_in_reflectance": {"wavelength_nm": 650, "reflectance_percent": 38}, "interband_ε2": {"0.5 eV": 28, "0.75 eV": 29, "1 eV": 21, "1.25 eV": 13, "1.5 eV": 12, "2 eV": 12, "3 eV": 18, "5 eV": 7.5}, "colour_CIELAB": {"L*": 72, "a*": -4, "b*": -6, "C*": 7}, "sunlight_absorbed_by_an_opaque_piece_percent": 50, "daylight_through_a_10_nm_film_percent": 27, "width_of_hyperbolic_range_eV": 0.0, "absorption_of_a_small_sphere_in_water_um2_per_um3": {"400 to 700 nm": 11, "700 to 1350 nm": 7.6}, "mean_interband_ε2_from_800_to_2500_nm": 20}, "ground_state": {"method": "r²SCAN+rVV10", "program": "dft", "energy_above_hull_meV_per_atom": 48, "magnetic_order": "ferromagnetic", "kind_of_order_is_decided_in_this_method": false}, "notes_on_the_results": {"notes": ["The free electrons' plasma energy is 3.81 eV (4.4 across c and 2.2 along c). The plasmon is given for light polarised across c, where the crystal conducts best. That polarisation's ε₁ first rises through zero at 1.52 eV, but with an ε₂ of 13 that is too damped to count as a plasmon. The lowest zero that is sharp, or has little loss, is the plasmon at 12.09 eV.", "Up to 8 eV, the mean ε₂ of the transitions between bands has local peaks of 29 at 0.6 eV, 21 at 2.5 eV and 21 at 3.3 eV. For light polarised across c, the ε₂ of the transitions between bands is already over 1 at 0.3 eV, the lowest energy that is looked at, so no onset is given. A clear window, in which it stays under 1 just above the plasmon, is looked for only where the plasmon lies under 5 eV.", "At 633 nm, by axis, ε is 5.9 + 8.6i across c and 18 + 18i along c. Depending on the polarisation, it reflects 33% across c and 48% along c, a contrast of 14 points by the unrounded values.", "Between 0.5 and 5 eV, a small sphere of it in water absorbs with its most prominent peak at 1.73 eV, where its cross-section for each volume is 12 μm² per μm³ and ε is 0.84 + 9.9i for the polarisation that absorbs most. By 5 eV that cross-section has risen further, to 69. The sphere's plasmon needs ε₁ near −3.5 and a small ε₂.", "From 0.37 eV to 1.51 eV, ε₁ is negative for one polarisation and positive for another, and that is the widest of several such stretches. But to count as hyperbolic it has to be larger in size than ε₂ in both, and no such range is 0.05 eV wide. Within that stretch it comes nearest at 0.61 eV, where ε is −25 + 43i across c and 12 + 21i along c."]}, "run_times": {"this_property": ["r²SCAN+rVV10 single point with independent-particle optics (8 atoms, 384 k-points, 192-point k-mesh for the optics, 141 bands, k·p interpolation between the k-points, spin-polarised): 60 s on 16 vCPUs (AMD EPYC)."]}}